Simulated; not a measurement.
{"formula": "C3H4N2OS", "space_group": "P2_1/c", "property": "effective masses", "method": {"name": "r²SCAN+rVV10 without spin–orbit coupling or phonons, as the bare bands' conductivity masses, averaged over each edge's carriers at 300 K", "program": "The DFT code and BoltzTraP2 26.3.1"}, "notes": ["A carrier's mass is the harmonic mean over directions.", "The distance to the next band is the least at one k-point, among the states within 0.1 eV of the edge.", "A density-of-states mass gives the effective density of states at 300 K, and can lie under the conductivity mass where a band isn't parabolic.", "Coordinates of k are in the reciprocal axes of the conventional cell.", "The remaining notes are on the crystal's structure and ground state.", "In a crystal of molecules, the gap in r²SCAN+rVV10 was typically 35 to 45% narrower than by G₀W₀ in our tests."], "caution": "Some of these results are doubtful; see the notes after them.", "values": {"electron_mass_mₑ": 2.6, "electron_masses_by_direction_mₑ": {"at 3° from the normal to the ab plane": 1.2, "along b": 5.6, "at 3° from a": 9.1}, "electron_density_of_states_mass_mₑ": 4.4, "effective_density_of_conduction_states_at_300_K_per_cm3": 2.3e+20, "conduction_bottom_at": "zone-boundary point k = (0.5, 0, 0)", "distance_to_the_next_conduction_band_eV": 0.0, "hole_mass_mₑ": 14, "hole_masses_by_direction_mₑ": {"at 15° from the normal to the bc plane": 12, "along b": 14, "at 15° from c": 18}, "hole_density_of_states_mass_mₑ": 11, "effective_density_of_valence_states_at_300_K_per_cm3": 8.9e+20, "valence_top_at": "Γ", "distance_to_the_next_valence_band_eV": 0.0}, "structure": {"cell": {"a": 3.846, "b": 8.927, "c": 13.296, "beta": 103.2}, "sites": [["C", "4e", 0.0546, 0.1514, 0.2146], ["C", "4e", 0.1394, 0.7875, 0.4531], ["C", "4e", 0.2003, 0.1923, 0.7059], ["H", "4e", 0.0953, 0.6497, 0.2251], ["H", "4e", 0.2216, 0.5662, 0.0727], ["H", "4e", 0.2692, 0.0685, 0.2331], ["H", "4e", 0.4193, 0.7455, 0.1017], ["O", "4e", 0.4162, 0.136, 0.7795], ["N", "4e", 0.0763, 0.1235, 0.6139], ["N", "4e", 0.2823, 0.671, 0.0486], ["S", "4e", 0.2312, 0.6103, 0.4088]], "relaxed_in": "r²SCAN+rVV10", "starting_structure": "a measured one from the Crystallography Open Database"}, "ground_state": {"method": "r²SCAN+rVV10", "program": "dft", "energy_above_hull_meV_per_atom": 129, "magnetic_order": "none"}, "notes_on_the_results": {"notes": ["The remaining notes are on the crystal's structure and ground state.", "Another structure of this formula, a measured one (COD 1551803) in space group P-1, made of separate C₃H₄ON₂S molecules whose atoms are bonded differently, lies 8 meV per atom below the crystal."], "on_the_method": {"known_error": "We have no test on crystals of molecules or on bands as narrow as its holes', whose masses depend strongly on the functional, and whose real carriers often hop as small polarons."}}, "run_times": {"this_property": ["r²SCAN+rVV10 single point with band energies, 6 runs (44 atoms, 20 k-points): from 7 s (bands at 44 k-points) to 48 s (bands at 320 k-points) on 16 vCPUs, summing to 2.5 min.", "BoltzTraP2, band interpolation and Boltzmann transport (44 atoms, 9 bands, 546 irreducible k-points): 5 s on 4 vCPUs (AMD EPYC).", "Together these used 41 vCPU-minutes."]}}